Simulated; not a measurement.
{"formula": "FeH10C8O12", "space_group": "P-1", "property": "orbital make-up of the electronic states", "method": {"name": "r²SCAN+U+rVV10 (U = 2.5 eV on Fe), with Löwdin's projections of the states", "program": "our DFT code", "known_error": "In our tests on eleven compounds of Cr to Ni, VASP's U, which acts on other orbitals than our DFT code's, gave the d states 1 to 9 points more of the valence edge, in one made the lowest empty state another band's, and moved the d states' centre up by up to 0.4 eV and the anion's p down by up to 0.6 in the five where those were compared, while another choice of orbitals often changes a share by 10 to 60% of itself."}, "notes": ["Our DFT code projects the states on free atoms' orbitals, made orthogonal by Löwdin's method, and our own script averages over energy, so counts and shares are approximate.", "A shell's centre is the mean energy of the middle 80% of its filled states, over all its element's atoms, and its marks are the means around their 10% and 90% points. Its count includes its share of the bonds, so a formally empty shell has one too.", "Energies are from the valence-band top, and states are counted down to −12 eV. A shell may have gaps between its marks, so its centre is a mean and needn't be a level. Weight in a distant band can pull a mark far out, and the centre too.", "The U lowers the filled states of the shell that it acts on and raises the empty ones, so these figures depend on its size.", "The shares of the highest filled and the lowest empty state are means over any states that are degenerate with them. Those within 0.3 eV can differ, since a flatter band nearby can outweigh that state.", "The rest of the states lies in shells that aren't named, such as most elements' outer s, or in no orbital, as between the atoms. Most metals' empty p shells aren't projected on, so their neighbours' counts and shares take in part of that weight.", "The remaining notes are on the crystal's structure and ground state.", "In our tests on oxides, the gap in r²SCAN with a U missed measured ones by 0.5 eV on average, and was about as often too wide as too narrow.", "r²SCAN+U+rVV10 can choose the wrong magnetic order, or give one to a crystal that really has none."], "caution": "Some of these results are doubtful; see the notes after them.", "structure": {"cell": {"a": 5.064, "b": 7.255, "c": 8.744, "alpha": 65.12, "beta": 76.65, "gamma": 75.45}, "sites": [["Fe", "1a", 0, 0, 0], ["H", "1b", 0, 0, 0.5], ["H", "1g", 0, 0.5, 0.5], ["H", "2i", 0.0998, 0.3822, 0.8551], ["H", "2i", 0.1837, 0.2981, 0.0358], ["H", "2i", 0.2339, 0.8301, 0.2807], ["H", "2i", 0.4635, 0.7833, 0.1375], ["C", "2i", 0.3287, 0.3173, 0.281], ["C", "2i", 0.365, 0.7973, 0.5667], ["C", "2i", 0.3693, 0.3327, 0.436], ["C", "2i", 0.3975, 0.818, 0.7201], ["O", "2i", 0.1408, 0.3794, 0.1929], ["O", "2i", 0.1829, 0.8749, 0.4664], ["O", "2i", 0.2024, 0.2607, 0.9362], ["O", "2i", 0.2269, 0.4152, 0.5374], ["O", "2i", 0.2648, 0.9172, 0.8067], ["O", "2i", 0.2624, 0.8084, 0.1744]], "relaxed_in": "r²SCAN+U+rVV10 (U = 2.5 eV on Fe)", "starting_structure": "a measured one from the Crystallography Open Database"}, "values": {"filled_shells": {"Fe 3d": {"electrons_per_atom": 6.1, "centre_eV": -3.28, "lower_mark_eV": -6.4, "upper_mark_eV": -0.3}, "H 1s": {"electrons_per_atom": 0.4, "centre_eV": -8.88, "lower_mark_eV": -10.5, "upper_mark_eV": -5.8}, "C 2p": {"electrons_per_atom": 2.1, "centre_eV": -6.77, "lower_mark_eV": -10.4, "upper_mark_eV": -2.0}, "O 2p": {"electrons_per_atom": 4.8, "centre_eV": -5.54, "lower_mark_eV": -9.4, "upper_mark_eV": -2.1}}, "shares_within_0.3_eV_of_the_valence_band_top_percent": {"Fe 3d": 85, "O 2p": 8, "C 2p": 5, "the rest": 1}, "shares_within_0.3_eV_of_the_conduction_band_bottom_percent": {"C 2p": 69, "O 2p": 28, "the rest": 3}, "shares_of_the_highest_filled_state_percent": {"Fe 3d": 85, "O 2p": 9, "C 2p": 5, "the rest": 1}, "shares_of_the_lowest_empty_state_percent": {"C 2p": 69, "O 2p": 27, "the rest": 3}, "other_spins_edge_below_the_valence_band_top_eV": 0.78, "other_spins_edge_above_the_conduction_band_bottom_eV": 0.01, "top_and_bottom_have_opposite_spins": false}, "ground_state": {"method": "r²SCAN+U+rVV10", "program": "our DFT code", "energy_above_hull_meV_per_atom": 195, "magnetic_order": "ferromagnetic", "kind_of_order_is_decided_in_this_method": false}, "notes_on_the_results": {"notes": ["What a shell has below the lowest energy that is counted, as in the 2s bands of N, O and F, is left out, so its count can be short. That limit may run through a band here, so the marks and centres of H 1s and C 2p may depend on it.", "The remaining notes are on the crystal's structure and ground state.", "Its volume ends 5% smaller than in the measured structure from which it began. The calculation leaves out thermal and zero-point expansion.", "The magnetic order is undecided, since the lowest states are too close to rank with confidence.", "The electrons with a U may settle in several states, and this is the lowest that a search found in this cell."]}, "run_times": {"this_property": ["Our DFT code, r²SCAN+U+rVV10 single point with density of states (31 atoms, 80 k-points, 756-point k-mesh for the density of states, spin-polarised): 3.3 min on 16 vCPUs (AMD EPYC)."]}}